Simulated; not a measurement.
{"formula": "ScMoO4F", "space_group": "C2/m", "property": "band gap under pressure", "method": {"name": "r²SCAN, from cells of slightly less and more volume with the shape and atoms relaxed, at 0 K", "program": "dft", "known_error": "In our tests of r²SCAN on nine mostly stiff crystals without moments, the gap's dE/d ln V was on average 1.0 eV from the measured one and its dE/dP 7 meV per GPa, though a soft crystal's error per GPa can be many times that."}, "notes": ["The remaining notes are on the crystal's structure and ground state.", "In a wide-gap oxide of Ti, V, Nb, Ta, Mo or W, the gap in r²SCAN is typically 0 to 15% below the measured edge of absorption, by our tests."], "caution": "Some of these results are doubtful; see the notes after them.", "structure": {"cell": {"a": 9.131, "b": 7.046, "c": 8.259, "beta": 118.76}, "sites": [["Sc", "4i", 0.178, 0, 0.1868], ["Mo", "4i", 0.3645, 0, 0.7054], ["O", "4i", 0.2321, 0, 0.464], ["O", "4i", 0.4257, 0, 0.2482], ["O", "8j", 0.1734, 0.296, 0.1975], ["F", "4i", 0.0756, 0, 0.9075]], "relaxed_in": "r²SCAN", "starting_structure": "a calculated one from the Open Quantum Materials Database"}, "values": {"gap_slope_with_pressure_meV_per_GPa": null, "gap_slope_with_log_volume_eV": null, "least_direct_gap_slope_with_log_volume_eV": null, "hydrostatic_bulk_modulus_GPa": 19.8}, "ground_state": {"method": "r²SCAN", "program": "dft", "energy_above_hull_meV_per_atom": 19, "band_gap_eV": 4.17, "magnetic_order": "none"}, "notes_on_the_results": {"notes": ["With 2% less and more volume (steps of 0.02 in ln V), and the shape and atoms relaxed, the pressure changes by +0.42 and −0.37 GPa, which is a bulk modulus of 19.8 GPa. Each 1% of volume changes a by 0.42%, b by 0.02% and c by 0.98%, and the angles too.", "The r²SCAN gap changes by +14 meV when squeezed and by −32 meV when stretched. Those make no single slope. The squeezed side alone gives a dE/d ln V of −0.69 eV and the stretched side −1.59, and neither counts as a result.", "The least direct gap changes by −5 meV when squeezed and by −30 meV when stretched. Those make no single slope. The squeezed side alone gives a dE/d ln V of 0.23 eV and the stretched side −1.50, and neither counts as a result.", "Its elastic constants didn't settle whether the structure is mechanically stable, and these results are for it with its symmetry kept.", "The remaining notes are on the crystal's structure and ground state.", "The crystal's relaxation moved far from the starting structure."]}, "run_times": {"this_property": ["r²SCAN relaxation in a fixed cell, 9 runs (14 atoms, 189 k-points): from 5 s (1 step) to 21 s (5 steps) on 16 vCPUs, summing to 1.7 min.", "r²SCAN single point with band energies (14 atoms, 45 k-points, bands at 46 k-points): 8 s on 4 vCPUs (AMD EPYC).", "r²SCAN single point with band energies, 2 runs (14 atoms, 45 k-points, bands at 59 k-points): 6 to 8 s each on 16 vCPUs (Intel Xeon).", "Together these used 31 vCPU-minutes."]}}